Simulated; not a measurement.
{"formula": "Sc2Pd", "space_group": "P-62m", "property": "Bader charges", "method": {"name": "r²SCAN, with Bader's analysis of the density", "program": "our DFT code", "known_error": "In our tests on over 100 crystals, our DFT code's and VASP's mean charges of an element differed by 0.01 e in the median, and by about 0.3 e at most, in perchlorates, where our DFT code's match a calculation with all the electrons."}, "notes": ["Sites are numbered by element in the order of the structure's list, and are given only where an element's atoms differ by 0.05 e or more.", "A Bader charge is not an oxidation state: in a salt it's usually smaller, and in an alloy it also counts how the atoms share the space.", "Our own script averages the atoms' charges, and gives any maximum of the density on a bond between two like atoms of a non-metal or metalloid to those atoms.", "Electrons between the atoms, as in an electride, count as an atom's unless the density has a maximum there."], "structure": {"cell": {"a": 6.874, "c": 4.557}, "sites": [["Sc", "3f", 0.4117, 0, 0], ["Sc", "3g", 0.7399, 0, 0.5], ["Pd", "1a", 0, 0, 0], ["Pd", "2d", "1/3", "2/3", 0.5]], "relaxed_in": "r²SCAN", "starting_structure": "a calculated one from the Open Quantum Materials Database"}, "values": {"mean_charges_e": {"Sc": 1.42, "Pd": -2.83}, "charges_of_unlike_sites_e": {"Sc1": 1.47, "Sc2": 1.36, "Pd1": -3.16, "Pd2": -2.67}, "mean_basin_volumes_Å3": {"Sc": 13.0, "Pd": 36.1}}, "ground_state": {"method": "r²SCAN", "program": "our DFT code", "energy_above_hull_meV_per_atom": 66, "magnetic_order": "none"}, "notes_on_the_results": {"notes": ["The remaining notes are on the crystal's structure and ground state.", "The crystal lies 66 meV per atom above another structure of this formula, one from the Materials Project in space group Fd-3m."]}, "run_times": {"this_property": ["Our DFT code, r²SCAN single point with Bader charges (9 atoms, 539 k-points): 16 s on 4 vCPUs (AMD EPYC)."]}}